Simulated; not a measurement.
{"formula": "TiTaV2O6", "space_group": "P1", "property": "band gap and magnetic moments under pressure", "method": {"name": "r²SCAN+U (U = 1.4 eV on Ti and 1 eV on V), from cells of slightly less and more volume with the shape and atoms relaxed, at 0 K", "program": "dft", "known_error": "In our tests of r²SCAN on nine mostly stiff crystals without moments, the gap's dE/d ln V was on average 1.0 eV from the measured one and its dE/dP 7 meV per GPa, though a soft crystal's error per GPa can be many times that, and those tests say nothing of a magnet's slopes."}, "notes": ["The slopes leave out spin–orbit coupling, which can change them.", "The remaining notes are on the crystal's structure and ground state.", "In our tests on oxides, the gap in r²SCAN with a U missed measured ones by 0.5 eV on average, and was about as often too wide as too narrow.", "r²SCAN+U can choose the wrong magnetic order, or give one to a crystal that really has none.", "With a U, an order of the d orbitals can distort a crystal far more than it really does."], "caution": "The crystal's structure or ground state is in some doubt; see the notes after the results.", "structure": {"cell": {"a": 5.17, "b": 5.182, "c": 5.594, "alpha": 89.44, "beta": 62.53, "gamma": 60.09}, "sites": [["Ti", "1a", 0, 0, 0], ["Ta", "1a", 0.9937, 0.4996, 0.4954], ["V", "1a", 0.3836, 0.3073, 0.9068], ["V", "1a", 0.388, 0.8087, 0.4067], ["O", "1a", 0.1645, 0.6049, 0.699], ["O", "1a", 0.171, 0.7216, 0.2022], ["O", "1a", 0.4913, 0.122, 0.2115], ["O", "1a", 0.5226, 0.8819, 0.6952], ["O", "1a", 0.8875, 0.3962, 0.2108], ["O", "1a", 0.8929, 0.2248, 0.7027]], "relaxed_in": "r²SCAN+U (U = 1.4 eV on Ti and 1 eV on V)", "starting_structure": "a calculated one from the Alexandria database"}, "values": {"gap_slope_with_pressure_meV_per_GPa": -11.1, "gap_slope_with_log_volume_eV": 2.03, "least_direct_gap_slope_with_log_volume_eV": 1.12, "log_moment_slope_with_log_volume": 0.46, "hydrostatic_bulk_modulus_GPa": 183}, "ground_state": {"method": "r²SCAN+U", "program": "dft", "energy_above_hull_meV_per_atom": 22, "band_gap_eV": 1.25, "band_gap_with_spin_orbit_eV": 1.19, "magnetic_order": "antiferromagnetic"}, "notes_on_the_results": {"notes": ["With 2% less and more volume (steps of 0.02 in ln V), and the shape and atoms relaxed, in the same magnetic order, the pressure changes by +3.84 and −3.50 GPa, which is a bulk modulus of 183 GPa. Each 1% of volume changes a by 0.39%, b by 0.35% and c by 0.31%, and the angles too.", "The r²SCAN+U gap changes by −41 meV when squeezed and by +40 meV when stretched, so dE/d ln V is 2.03 eV and dE/dP is −11.1 meV per GPa.", "The least direct gap changes by −22 meV when squeezed and by +23 meV when stretched, so its dE/d ln V is 1.12 eV and its dE/dP is −6.1 meV per GPa.", "The integral of the spin density's size, which is 0.66 μB per atom, changes by −0.96% when squeezed and by +0.90% when stretched, so d ln m/d ln V is 0.46.", "The remaining notes are on the crystal's structure and ground state.", "The crystal's relaxation began in space group R3 with 10 atoms in the primitive cell, and didn't keep that symmetry.", "The lowest calculated mixture of competing phases rests on the fitted energy of V, with which that metal's compounds are usually off by 0.1 eV for each of its atoms, and seldom by over 0.3. Alloys and other metal-rich compounds of V are left out in r²SCAN+U, and one of them might lower the mixture."]}, "run_times": {"this_property": ["r²SCAN+U relaxation in a fixed cell, 9 runs (20 atoms, 168 k-points, spin-polarised): from 65 s (2 steps) to 2.6 min (5 steps) on 16 vCPUs, summing to 17 min.", "r²SCAN+U single point with band energies, 3 runs (20 atoms, 168 k-points, spin-polarised): from 43 s (bands at 69 k-points) to 59 s (bands at 99 k-points) on 16 vCPUs (AMD EPYC), summing to 2.6 min.", "Together these used 5.3 vCPU-hours."]}}